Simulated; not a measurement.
{"film": "amorphous InGaZnO₄", "guest": "Hf", "charge": "+4", "method": "Plane-wave PAW DFT in our DFT code, at Γ, in fixed periodic cells with one added atom of the guest. Many starts were proposed by a learned potential, and r²SCAN found every structure here, with a cutoff of 330 eV, coarse grids and a held total spin. Energies are single points at those structures, with a free spin and the program's search for lower electronic states, in r²SCAN, r²SCAN+rVV10 and PBEsol at 570 eV, and in HSE06 and DD-PBE0 at 510 eV. (The cutoffs are smooth, and the program's warnings quote their upper ends, 10% higher.) Another method may prefer another site, spin or path than r²SCAN's. DD-PBE0 is PBE0 with 1/ε∞ of exact exchange, here 0.25. A full shell with a wide gap was tested for a magnetic state only in r²SCAN. There is no spin–orbit coupling, and no thermal or zero-point term. A cell's highest filled and lowest empty Kohn–Sham levels are given where they lie at the guest, shifted for its images, which can put them outside the gap.", "cells": "The film is modelled by 6 periodic cells, with no surface, which were chosen from 8 for a low energy and a wide gap. First the learned potential PET-MAD-S 1.6 quenched them from the melt at a median rate of about 60 K/ps, with springs to keep hot anions from pairing. r²SCAN, in an earlier build of our DFT code, then aged each by keeping whichever of over 100 local disturbances lowered it, and r²SCAN+rVV10 relaxed it to zero stress. This record uses 3 of them.", "check_against_measurements": "This film and charge haven't been checked. In the method's main check, which it missed, singly charged ions' barriers in SiO₂ and As₂Se₃ were about a quarter too low. Six looser comparisons were from 56% too low to 31% too high, and four disputed or doubtful measurements were missed by factors of 2 to 9.", "known_errors": "Cells' barriers scatter by a median 21% of their mean. A missed chain leaves a barrier too high, and a missed site too low. Searched twice as hard from another seed, 11 barriers under 2.8 eV moved by a mean of 7% (37% at worst). Higher ones are usually too high: 11 moved by a mean of 12% (39% at worst), mostly downwards. The RPA, at r²SCAN's structures, differed from 113 full shells' barriers by a mean of 4%, and VASP's r²SCAN from 14 barriers by 1%. In cells four times as large, 9 barriers at charge +1 moved by a mean of 1.4%, and 3 other saddles weren't found again. Real films have rarer and deeper traps, and other defects, than a few small cells do.", "film_alone": {"atoms_in_a_cell": {"Ga": 15, "In": 15, "O": 60, "Zn": 15}, "density_g_per_cm3": 6.12, "r²SCAN_permittivity_at_Γ_as_a_median_of_three_cells": {"static": 12.6, "optical": 3.97}, "gap_at_Γ_eV": {"r²SCAN": 1.51, "r²SCAN+rVV10": 1.47, "PBEsol": 0.96, "HSE06": 2.66, "DD-PBE0": 3.38}}, "definitions": "A cell's barrier is the highest top on the lowest chain of hops found that takes the guest from its lowest site to a site at least 10 Å away, and counts from the lowest site. The search, in r²SCAN, pulled the guest from the low sites in many directions, ran elastic bands between some of them, converged the saddles that mattered, and relaxed to both sides of each. The other methods were run only at the first site and r²SCAN's one or two highest tops, so they can miss their own highest. It's that atom's own barrier, with no field and no other defect. The charge is the whole cell's, and the barrier has no correction for its images. The film's strain energy is that of its atoms as they stand, with the guest taken away, over the untouched film. Its lasting change compares the last site with the first, each emptied and relaxed. Two of the film's atoms count as bonded up to 0.33 Å over their covalent radii's sum, unless both are Si, Ge, B or P and they share two or more N, O or C neighbours. A bond is listed as broken or made only if their distance also changes by over 0.5 Å, and a metal's contacts with metals, Si or Ge aren't listed.", "this_charge's_mean_energy_over_the_stablest_at_mid-gap_eV": {"r²SCAN": 0.0, "HSE06": 0.0}, "mean_barrier_eV": {"r²SCAN": 4.39, "r²SCAN+rVV10": 4.4, "PBEsol": 4.12, "HSE06": 4.41, "DD-PBE0": 4.42}, "methods_spread_percent_of_r²SCAN's": 7, "methods_agree_on_the_cells'_order": true, "rates": {"about": "log₁₀ of the rate a second of such a move, from each method's mean barrier, with an assumed prefactor of 10¹³ a second, no field, and the film and the charge unchanged. An error of 0.2 eV is 1.5 powers of ten at 400 °C.", "100 °C": {"r²SCAN": -46.3, "r²SCAN+rVV10": -46.4, "PBEsol": -42.6, "HSE06": -46.6, "DD-PBE0": -46.7, "r²SCAN's_slowest_and_fastest_cells": [-57.1, -38.0]}, "400 °C": {"r²SCAN": -19.9, "r²SCAN+rVV10": -19.9, "PBEsol": -17.8, "HSE06": -20.0, "DD-PBE0": -20.1, "r²SCAN's_slowest_and_fastest_cells": [-25.9, -15.3]}}, "by_cell": {"cell 1": {"search": "24 paths that a learned potential proposed, 406 pulls and 30 bands met 429 sites and 87 converged saddles, in 31,459 force calls, of which the last 1,090 gained little or nothing. It had gone on from a lower site that was found after it first ended.", "barrier_eV": {"r²SCAN": 4.2, "r²SCAN+rVV10": 4.19, "PBEsol": 4.01, "HSE06": 4.29, "DD-PBE0": 4.3}, "r²SCAN": {"lowest_site": {"film's_bonds_changed": {"broken": {"Ga–O": 20, "In–O": 21, "Zn–O": 27}, "made": {"Ga–O": 18, "In–O": 21, "Zn–O": 21}}, "neighbours_Å": "O 2.08, O 2.10, O 2.13, O 2.13, O 2.19, O 2.33, O 2.37", "guest's_Bader_charge_e": 2.75, "cell's_moment_μB": 0, "film's_strain_energy_eV": 9.06, "atoms_within_3.6_Å_of_the_guest_xyz": "O 1.00 1.29 -1.28; O 0.95 -1.84 0.31; O 1.54 0.84 1.21; O -1.05 -0.45 1.80; O -1.40 1.68 -0.12; O -1.79 -1.24 -0.82; O 0.46 -1.06 -2.07; In -0.98 -2.99 0.45; Ga 1.93 0.17 -2.56; Zn 2.73 1.71 -0.14; Zn -1.88 1.75 -2.01; Ga 1.56 -2.61 -1.47; Ga -0.83 3.40 0.36; In -2.48 0.98 2.31; Ga 2.00 0.41 2.91"}, "highest_top": {"distance_from_the_lowest_site_Å": 7.4, "film's_bonds_changed_since_then": {"broken": {"Ga–O": 10, "In–O": 13, "Zn–O": 14}, "made": {"Ga–O": 8, "In–O": 11, "Zn–O": 15}}, "neighbours_Å": "O 1.99, O 2.00, O 2.01, O 2.11, O 2.43, O 2.57", "guest's_Bader_charge_e": 2.69, "cell's_moment_μB": 0, "film's_strain_energy_eV": 10.38, "atoms_within_3.6_Å_of_the_guest_xyz": "O -1.63 -0.15 1.13; O 1.25 0.01 1.56; O -0.97 -0.05 -1.76; O 1.36 -1.44 -0.73; O -0.21 2.41 0.23; O 2.05 0.93 -1.25; Ga 2.79 -0.25 0.02; In 0.66 -0.89 -2.84; O -1.26 -2.75 -0.46; In -0.40 -0.82 3.12; Ga -3.25 0.13 0.30"}, "hops": [{"top_eV": 3.59, "top_is": "the highest point of a pull or a band, as no saddle converged", "neighbours_at_the_top_Å": "O 1.97, O 1.99, O 2.06, O 2.07, O 2.16", "next_site_eV": 0.51, "neighbours_there_Å": "O 2.03, O 2.07, O 2.09, O 2.14, O 2.15, O 2.15", "guest_moves_Å": 0.2, "film's_largest_move_Å": 2.0, "lesser_sites_passed": 4}, {"top_eV": 3.7, "top_is": "the highest point of a pull or a band, as no saddle converged", "neighbours_at_the_top_Å": "O 1.96, O 2.01, O 2.03, O 2.06, O 2.16, O 2.62", "next_site_eV": -0.02, "neighbours_there_Å": "O 2.04, O 2.08, O 2.12, O 2.15, O 2.19, O 2.24, O 2.61", "guest_moves_Å": 0.3, "film's_largest_move_Å": 2.2, "lesser_sites_passed": 4}, {"top_eV": 3.75, "neighbours_at_the_top_Å": "O 1.97, O 1.98, O 2.10, O 2.13, O 2.20", "next_site_eV": 0.18, "neighbours_there_Å": "O 2.04, O 2.09, O 2.09, O 2.12, O 2.22, O 2.31, O 2.50", "guest_moves_Å": 0.2, "film's_largest_move_Å": 1.4, "lesser_sites_passed": 2}, {"top_eV": 4.16, "top_is": "the highest point of a pull or a band, as no saddle converged", "neighbours_at_the_top_Å": "O 1.92, O 2.02, O 2.04, O 2.34, O 2.35, O 2.61, O 2.67", "next_site_eV": 0.81, "neighbours_there_Å": "O 1.97, O 2.01, O 2.13, O 2.18, O 2.29, O 2.30", "guest_moves_Å": 3.2, "film's_largest_move_Å": 3.4, "lesser_sites_passed": 6}, {"top_eV": 4.2, "top_is": "the highest point of a pull or a band, as no saddle converged", "neighbours_at_the_top_Å": "O 1.99, O 2.00, O 2.01, O 2.11, O 2.43, O 2.57", "next_site_eV": 0.43, "neighbours_there_Å": "O 1.98, O 2.06, O 2.06, O 2.11, O 2.17, O 2.29", "guest_moves_Å": 4.5, "film's_largest_move_Å": 2.7, "lesser_sites_passed": 3}, {"top_eV": 3.01, "neighbours_at_the_top_Å": "O 1.93, O 1.98, O 1.99, O 2.00, O 2.94", "next_site_eV": 1.27, "neighbours_there_Å": "O 1.99, O 2.04, O 2.08, O 2.08, O 2.10, O 2.20", "guest_moves_Å": 4.3, "film's_largest_move_Å": 2.7, "lesser_sites_passed": 6}], "film's_bonds_changed_at_the_end": {"broken": {"Ga–O": 10, "In–O": 7, "Zn–O": 17}, "made": {"Ga–O": 9, "In–O": 7, "Zn–O": 15}}, "lasting_change_in_the_film_eV": 0.44}}, "cell 2": {"search": "11 paths that a learned potential proposed, 495 pulls and 27 bands met 342 sites and 66 converged saddles, in 30,319 force calls, of which the last 5,566 gained little or nothing. It had gone on from a lower site that was found after it first ended.", "barrier_eV": {"r²SCAN": 3.78, "r²SCAN+rVV10": 3.79, "PBEsol": 3.51, "HSE06": 3.74, "DD-PBE0": 3.76}, "r²SCAN": {"lowest_site": {"film's_bonds_changed": {"broken": {"Ga–O": 3, "In–O": 6, "Zn–O": 5}, "made": {"Ga–O": 1, "In–O": 9, "Zn–O": 8}}, "neighbours_Å": "O 2.00, O 2.02, O 2.17, O 2.22, O 2.33, O 2.46, O 2.65", "guest's_Bader_charge_e": 2.74, "cell's_moment_μB": 0, "film's_strain_energy_eV": 7.33, "atoms_within_3.6_Å_of_the_guest_xyz": "O 1.34 1.43 0.42; O -1.36 0.86 1.22; O -1.49 -0.30 -1.54; O 1.80 -0.98 0.86; O -0.91 -2.03 0.69; O 0.77 1.09 -2.07; O 1.25 -1.63 -1.69; Ga 1.88 2.40 -1.20; Zn 3.25 0.50 0.73; O -1.12 3.19 -0.34; Zn 1.47 -1.60 2.63; In -2.24 -2.43 -0.89; O -0.18 -0.88 3.35; In 2.49 -0.14 -2.46; Ga -3.24 0.37 -1.37; Zn -1.80 -1.83 2.50"}, "highest_top": {"distance_from_the_lowest_site_Å": 6.7, "film's_bonds_changed_since_then": {"broken": {"Ga–O": 4, "In–O": 9, "Zn–O": 8}, "made": {"Ga–O": 2, "In–O": 7, "Zn–O": 8}}, "neighbours_Å": "O 1.95, O 2.02, O 2.03, O 2.05, O 2.29, O 2.99", "guest's_Bader_charge_e": 2.66, "cell's_moment_μB": 0, "film's_strain_energy_eV": 8.7, "atoms_within_3.6_Å_of_the_guest_xyz": "O 1.66 -1.01 0.08; O -1.63 -1.04 0.59; O 0.12 0.88 -1.82; O -1.15 1.62 0.53; O 0.17 -0.02 2.28; Ga -2.37 1.33 -0.77; Ga -1.68 -0.34 2.32; Ga 1.72 1.85 -1.59; O 1.61 2.52 0.07; O -0.88 -2.42 -1.71; In 1.39 -1.80 2.31; O -2.54 0.01 -2.08; Ga -1.97 -2.69 -0.28; Ga 3.35 -0.14 0.28; Zn 2.11 -1.26 -2.31; O 2.93 0.43 -1.64"}, "hops": [{"top_eV": 3.44, "neighbours_at_the_top_Å": "O 1.98, O 2.00, O 2.02, O 2.06, O 2.15", "next_site_eV": 0.72, "neighbours_there_Å": "O 2.01, O 2.04, O 2.05, O 2.12, O 2.14, O 2.19", "guest_moves_Å": 3.0, "film's_largest_move_Å": 3.8, "lesser_sites_passed": 5}, {"top_eV": 3.24, "neighbours_at_the_top_Å": "O 1.94, O 2.03, O 2.06, O 2.10, O 2.21, O 2.84", "next_site_eV": 1.08, "neighbours_there_Å": "O 2.01, O 2.06, O 2.08, O 2.10, O 2.10, O 2.41", "guest_moves_Å": 2.9, "film's_largest_move_Å": 3.3, "lesser_sites_passed": 5}, {"top_eV": 3.78, "neighbours_at_the_top_Å": "O 1.95, O 2.02, O 2.03, O 2.05, O 2.29, O 2.99", "next_site_eV": 1.58, "neighbours_there_Å": "O 1.99, O 2.09, O 2.11, O 2.15, O 2.18, O 2.29, O 2.91", "guest_moves_Å": 3.6, "film's_largest_move_Å": 2.7, "lesser_sites_passed": 2}, {"top_eV": 3.34, "neighbours_at_the_top_Å": "O 2.00, O 2.01, O 2.07, O 2.09, O 2.15, O 2.24", "next_site_eV": 1.2, "neighbours_there_Å": "O 1.96, O 2.10, O 2.11, O 2.11, O 2.12, O 2.12", "guest_moves_Å": 3.1, "film's_largest_move_Å": 2.9, "lesser_sites_passed": 7}, {"top_eV": 3.55, "top_is": "the highest point of a pull or a band, as no saddle converged", "neighbours_at_the_top_Å": "O 1.98, O 1.98, O 2.02, O 2.03, O 2.42, O 2.79", "next_site_eV": 0.97, "neighbours_there_Å": "O 2.01, O 2.02, O 2.04, O 2.10, O 2.20, O 2.24", "guest_moves_Å": 0.2, "film's_largest_move_Å": 1.5, "lesser_sites_passed": 5}, {"top_eV": 3.18, "neighbours_at_the_top_Å": "O 1.93, O 2.05, O 2.05, O 2.16, O 2.27, O 2.66", "next_site_eV": 2.59, "neighbours_there_Å": "O 2.13, O 2.15, O 2.18, O 2.19, O 2.21, O 2.23, O 2.24", "guest_moves_Å": 4.4, "film's_largest_move_Å": 1.5, "lesser_sites_passed": 9}], "film's_bonds_changed_at_the_end": {"broken": {"Ga–O": 4, "In–O": 12, "Zn–O": 19}, "made": {"Ga–O": 4, "In–O": 10, "Zn–O": 17}}, "lasting_change_in_the_film_eV": -1.61}}, "cell 3": {"search": "8 paths that a learned potential proposed, 224 pulls and 13 bands met 235 sites and 49 converged saddles, in 17,524 force calls, of which the last 4,710 gained little or nothing.", "barrier_eV": {"r²SCAN+rVV10": 5.21, "PBEsol": 4.84, "HSE06": 5.2, "DD-PBE0": 5.22}, "r²SCAN": {"lowest_site": {"film's_bonds_changed": {"broken": {"Ga–O": 4, "Zn–O": 8}, "made": {"Ga–O": 2, "Zn–O": 5}}, "neighbours_Å": "O 2.02, O 2.04, O 2.04, O 2.13, O 2.17, O 2.20", "guest's_Bader_charge_e": 2.73, "cell's_moment_μB": 0, "film's_strain_energy_eV": 6.63, "atoms_within_3.6_Å_of_the_guest_xyz": "O -1.10 -1.03 1.36; O 1.70 0.40 1.06; O -1.11 1.70 0.22; O 1.07 0.62 -1.74; O -1.36 -0.53 -1.60; O 0.86 -1.93 -0.59; In 0.63 -1.33 -2.65; Zn 0.43 -1.91 2.33; Ga -0.01 3.23 0.17; In 3.02 1.35 -0.42; Zn -1.66 0.95 -2.93; O 1.78 3.02 0.43; Zn 2.87 -2.07 -0.16; O 0.04 1.84 3.07; Ga -2.97 2.00 -0.16"}, "highest_top": {"distance_from_the_lowest_site_Å": 1.0, "film's_bonds_changed_since_then": {"broken": {"Zn–O": 4}, "made": {"Zn–O": 5}}, "neighbours_Å": "O 1.96, O 1.97, O 2.06, O 2.12, O 2.29, O 2.80", "guest's_Bader_charge_e": 2.68, "cell's_moment_μB": 0, "film's_strain_energy_eV": 10.84, "atoms_within_3.6_Å_of_the_guest_xyz": "O 1.25 1.17 0.95; O -0.03 -1.66 -1.06; O -1.72 -0.45 1.05; O 0.21 0.99 -1.86; O 1.16 -1.46 1.34; O -1.91 2.05 -0.09; Zn -0.64 -1.50 2.35; Zn -2.99 0.18 -0.32; In -0.39 -0.85 -2.93; In 2.41 2.02 -0.65; O -2.44 -0.16 -2.12; O 2.95 0.21 -1.41; In 2.09 -0.03 2.59; Ga -0.34 -3.33 -0.41; O -0.87 -3.20 1.34"}, "hops": [{"top_eV": 3.23, "neighbours_at_the_top_Å": "O 2.06, O 2.07, O 2.07, O 2.08, O 2.10, O 2.13", "next_site_eV": 1.71, "neighbours_there_Å": "O 2.05, O 2.09, O 2.09, O 2.09, O 2.10, O 2.12", "guest_moves_Å": 0.2, "film's_largest_move_Å": 3.8, "lesser_sites_passed": 1}, {"neighbours_at_the_top_Å": "O 1.96, O 1.97, O 2.06, O 2.12, O 2.29, O 2.80", "next_site_eV": 0.72, "neighbours_there_Å": "O 1.99, O 2.01, O 2.07, O 2.12, O 2.13, O 2.45", "guest_moves_Å": 3.4, "film's_largest_move_Å": 5.0}, {"top_eV": 4.15, "neighbours_at_the_top_Å": "O 1.92, O 1.95, O 2.03, O 2.08, O 2.40", "next_site_eV": 1.78, "neighbours_there_Å": "O 1.94, O 2.03, O 2.07, O 2.12, O 2.15, O 2.22", "guest_moves_Å": 4.4, "film's_largest_move_Å": 1.3, "lesser_sites_passed": 2}, {"top_eV": 3.73, "neighbours_at_the_top_Å": "O 1.97, O 2.07, O 2.14, O 2.24, O 2.26, O 2.27, O 2.30", "next_site_eV": 1.73, "neighbours_there_Å": "O 1.90, O 1.99, O 2.05, O 2.07, O 2.13, O 2.70", "guest_moves_Å": 0.4, "film's_largest_move_Å": 2.8, "lesser_sites_passed": 1}, {"top_eV": 2.93, "neighbours_at_the_top_Å": "O 2.01, O 2.03, O 2.11, O 2.12, O 2.19, O 2.28", "next_site_eV": 1.78, "neighbours_there_Å": "O 2.02, O 2.03, O 2.03, O 2.05, O 2.25, O 2.29", "guest_moves_Å": 1.9, "film's_largest_move_Å": 1.7, "lesser_sites_passed": 2}, {"top_eV": 2.89, "neighbours_at_the_top_Å": "O 1.95, O 1.95, O 2.00, O 2.17, O 2.22", "next_site_eV": 2.28, "neighbours_there_Å": "O 1.93, O 2.04, O 2.04, O 2.09, O 2.23, Zn 3.27", "guest_moves_Å": 1.2, "film's_largest_move_Å": 1.7, "lesser_sites_passed": 2}], "film's_bonds_changed_at_the_end": {"broken": {"Ga–O": 5, "In–O": 1, "Zn–O": 6}, "made": {"Ga–O": 3, "Zn–O": 7}}, "lasting_change_in_the_film_eV": -1.15}}}, "doubts": ["Some of these results are doubtful; see the notes after them."], "notes_on_the_results": {"doubts": ["The highest top in cell 1 is the highest point of a pull or a band, as no saddle converged, so it's rough, and more often too high than too low.", "The search in cell 1 was still finding lower chains or sites near its end.", "In cell 3 the guest leaves the film damaged, so a lower way probably exists, which may be a collective one."]}, "run_times": ["further relaxations at one charge, in r²SCAN at the searches' cutoff, in our DFT code, 3 runs (106 atoms): 84 to 93 s each on one H100.", "a stretch of the search for hops, in r²SCAN at the searches' cutoff, in our DFT code, 11 runs (106 atoms): 378 to 1,704 s each on one H100.", "searches for saddles and their ends with a learned potential, and not DFT, 10 runs (106 atoms): 358 to 1,015 s each on one shared H100.", "saddles from proposed paths, in r²SCAN at the searches' cutoff, in our DFT code, 5 runs (106 atoms): 126 to 324 s each on one H100.", "bands that could complete a lower chain, in r²SCAN at the searches' cutoff, in our DFT code, 4 runs (106 atoms): 28 to 57 s each on one H100.", "relaxations of the film with the guest taken out, in r²SCAN at the searches' cutoff, in our DFT code, 5 runs (105 atoms): 268 to 667 s each on 4 vCPUs (AMD EPYC 9755).", "single points in r²SCAN, with the search for lower states, in our DFT code, 14 runs (105 to 106 atoms): 93 to 1,413 s each on 8 vCPUs (AMD EPYC 9755).", "single points in r²SCAN, then r²SCAN+rVV10, then PBEsol, with the search for lower states, in our DFT code, 7 runs (106 atoms): 146 to 266 s each on 8 vCPUs (AMD EPYC 9755).", "single points in HSE06, then DD-PBE0, with the search for lower states, in our DFT code, 7 runs (106 atoms): 18 to 34 s each on one H100."]}